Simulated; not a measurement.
{"series": "H that leaves one passivated site, to end in a nearby bond (at H105, a dangling bond on Ge, backed by two Ge and one O) in a stack of HfO₂ on Ge(001), by the charge", "what_changes": "the charge", "about": "These values are gathered from the members' own records, and the series may have further members that aren't given here. A pair of members is compared in the methods that have both. The methods disagree on it if two put it in opposite orders, each by more than any stated margin, and it's otherwise too close to tell if one is within that margin. Signs are counted likewise. A percentage is null where the mean size is within the margin. Agreement between methods doesn't show that they're right.", "quantities": [{"quantity": "the barrier from the start, in eV", "methods_and_checks": [{"for": ["no added charge"], "about": "Plane-wave PAW DFT, with waves that fade out about a cutoff of 510 eV and end at 561, the one k-point (¼, ¼, ¼) and 0.01 eV of Gaussian smearing. A learned potential proposed each route, and r²SCAN and HSE06 each relaxed its ends and its elastic band, unless a member's note says otherwise. The other hybrids are single points on HSE06's path, and the other functionals on r²SCAN's. Each member has its own lowest route, so the partner atoms can differ, as well as what the series changes. A route has a start and an end. Each is this route's own local minimum, with the reactants or the products side by side, and their lowest form can lie well under it. Against 10 measured activation energies of H₂'s reaction with dangling bonds and of the H's loss, with zero-point terms, HSE06 was 0.35 eV off on average (16% of their size). That missed our marks, but beat predicting no change between like cases. The others' mean misses were: HISS 0.36 eV (17%), r²SCAN 0.39 eV (18%). At the Si and Ge of a channel, its barriers counted from H₂ in the gas were on average 0.33 eV too low (21%), and its energies to free an H atom 0.48 eV too high (18%). Some of the measured barriers count from H₂ dissolved in the oxide, which could move that first error by 0.1 eV (6%) either way. Those are all in Si, SiGe, SiC or SiO₂, and no other material's, passivant's or step's energy was checked."}, {"for": ["+1"], "about": "Plane-wave PAW DFT, with waves that fade out about a cutoff of 510 eV and end at 561, the one k-point (¼, ¼, ¼) and 0.01 eV of Gaussian smearing. A learned potential proposed each route, and r²SCAN and HSE06 each relaxed its ends and its elastic band, unless a member's note says otherwise. The other hybrids are single points on HSE06's path, and the other functionals on r²SCAN's. Each member has its own lowest route, so the partner atoms can differ, as well as what the series changes. A route has a start and an end. Each is this route's own local minimum, with the reactants or the products side by side, and their lowest form can lie well under it. Against 10 measured activation energies of H₂'s reaction with dangling bonds and of the H's loss, with zero-point terms, HSE06 was 0.35 eV off on average (16% of their size). That missed our marks, but beat predicting no change between like cases. The others' mean misses were: HISS 0.36 eV (17%), r²SCAN 0.39 eV (18%). At the Si and Ge of a channel, its barriers counted from H₂ in the gas were on average 0.33 eV too low (21%), and its energies to free an H atom 0.48 eV too high (18%). Some of the measured barriers count from H₂ dissolved in the oxide, which could move that first error by 0.1 eV (6%) either way. Those are all in Si, SiGe, SiC or SiO₂, and no other material's, passivant's or step's energy was checked. For HfO₂ on Ge(001), the HSE06 barrier for holes from Ge into amorphous HfO₂, as a mean over its interfaces, is 0.86 eV (32%) under the median of 6 laboratories' measurements, which span 0.6 eV. For HfO₂ on Ge(001), the HSE06 barrier for electrons from Ge into amorphous HfO₂, as a mean over its interfaces, is 1.05 eV (53%) over the median of 3 laboratories' measurements. "}], "members": [{"member": "no added charge", "note": "It breaks Ge2–Ge11 and Ge3–H216. It forms Ge2–H216 and Ge11–H216. In HSE06 the path passes a well of at least 0.65 eV, so it is more than one step, and only one of its tops was climbed.", "HSE06": 1.62, "HISS": 1.95, "r²SCAN": 1.68, "RPBE": 1.32}, {"member": "+1", "note": "It breaks Ge2–Ge11 and Ge3–H216. It forms Ge2–H216 and Ge11–H216. In r²SCAN the path passes a well of at least 0.37 eV, so it is more than one step, and only one of its tops was climbed. The hybrids' values are single points on r²SCAN's path. In HSE06, HISS and r²SCAN throughout the step a carrier stays in the stack's own bands, or on atoms further from the site, so the reacting atoms have another charge than the cell's, and the energies have no correction.", "HISS": 2.0}]}, {"quantity": "the reverse barrier, in eV", "methods_and_checks": [{"for": ["no added charge"], "about": "Plane-wave PAW DFT, with waves that fade out about a cutoff of 510 eV and end at 561, the one k-point (¼, ¼, ¼) and 0.01 eV of Gaussian smearing. A learned potential proposed each route, and r²SCAN and HSE06 each relaxed its ends and its elastic band, unless a member's note says otherwise. The other hybrids are single points on HSE06's path, and the other functionals on r²SCAN's. Each member has its own lowest route, so the partner atoms can differ, as well as what the series changes. A route has a start and an end. Each is this route's own local minimum, with the reactants or the products side by side, and their lowest form can lie well under it. Against 10 measured activation energies of H₂'s reaction with dangling bonds and of the H's loss, with zero-point terms, HSE06 was 0.35 eV off on average (16% of their size). That missed our marks, but beat predicting no change between like cases. The others' mean misses were: HISS 0.36 eV (17%), r²SCAN 0.39 eV (18%). At the Si and Ge of a channel, its barriers counted from H₂ in the gas were on average 0.33 eV too low (21%), and its energies to free an H atom 0.48 eV too high (18%). Some of the measured barriers count from H₂ dissolved in the oxide, which could move that first error by 0.1 eV (6%) either way. Those are all in Si, SiGe, SiC or SiO₂, and no other material's, passivant's or step's energy was checked."}, {"for": ["+1"], "about": "Plane-wave PAW DFT, with waves that fade out about a cutoff of 510 eV and end at 561, the one k-point (¼, ¼, ¼) and 0.01 eV of Gaussian smearing. A learned potential proposed each route, and r²SCAN and HSE06 each relaxed its ends and its elastic band, unless a member's note says otherwise. The other hybrids are single points on HSE06's path, and the other functionals on r²SCAN's. Each member has its own lowest route, so the partner atoms can differ, as well as what the series changes. A route has a start and an end. Each is this route's own local minimum, with the reactants or the products side by side, and their lowest form can lie well under it. Against 10 measured activation energies of H₂'s reaction with dangling bonds and of the H's loss, with zero-point terms, HSE06 was 0.35 eV off on average (16% of their size). That missed our marks, but beat predicting no change between like cases. The others' mean misses were: HISS 0.36 eV (17%), r²SCAN 0.39 eV (18%). At the Si and Ge of a channel, its barriers counted from H₂ in the gas were on average 0.33 eV too low (21%), and its energies to free an H atom 0.48 eV too high (18%). Some of the measured barriers count from H₂ dissolved in the oxide, which could move that first error by 0.1 eV (6%) either way. Those are all in Si, SiGe, SiC or SiO₂, and no other material's, passivant's or step's energy was checked. For HfO₂ on Ge(001), the HSE06 barrier for holes from Ge into amorphous HfO₂, as a mean over its interfaces, is 0.86 eV (32%) under the median of 6 laboratories' measurements, which span 0.6 eV. For HfO₂ on Ge(001), the HSE06 barrier for electrons from Ge into amorphous HfO₂, as a mean over its interfaces, is 1.05 eV (53%) over the median of 3 laboratories' measurements. "}], "members": [{"member": "no added charge", "note": "It breaks Ge2–Ge11 and Ge3–H216. It forms Ge2–H216 and Ge11–H216. In HSE06 the path passes a well of at least 0.65 eV, so it is more than one step, and only one of its tops was climbed.", "HSE06": 0.41, "HISS": 0.54, "r²SCAN": 0.52, "RPBE": 0.39}, {"member": "+1", "note": "It breaks Ge2–Ge11 and Ge3–H216. It forms Ge2–H216 and Ge11–H216. In r²SCAN the path passes a well of at least 0.37 eV, so it is more than one step, and only one of its tops was climbed. The hybrids' values are single points on r²SCAN's path. In HSE06, HISS and r²SCAN throughout the step a carrier stays in the stack's own bands, or on atoms further from the site, so the reacting atoms have another charge than the cell's, and the energies have no correction.", "HSE06": 0.5, "HISS": 0.6, "r²SCAN": 0.52}], "agreement": {"margin": 0.05, "all methods": {"on_each_member's_sign": {"agree": 2, "disagree": 0}, "on_each_pair's_order": {"agree": 0, "disagree": 0, "too_close_to_tell": 1}}, "HISS against HSE06": {"on_each_member's_sign": {"agree": 2, "disagree": 0}, "on_each_pair's_order": {"agree": 1, "disagree": 0}, "mean_difference": 0.115, "mean_absolute_difference_as_percent_of_the_mean_size": 25.3, "mean_absolute_difference_in_changes_between_members_as_percent_of_their_mean_size": 33.3}, "r²SCAN against HSE06": {"on_each_member's_sign": {"agree": 2, "disagree": 0}, "on_each_pair's_order": {"agree": 0, "disagree": 0, "too_close_to_tell": 1}, "mean_difference": 0.065, "mean_absolute_difference_as_percent_of_the_mean_size": 14.3, "mean_absolute_difference_in_changes_between_members_as_percent_of_their_mean_size": 100.0}}}, {"quantity": "the reaction energy, in eV", "methods_and_checks": [{"for": ["no added charge"], "about": "Plane-wave PAW DFT, with waves that fade out about a cutoff of 510 eV and end at 561, the one k-point (¼, ¼, ¼) and 0.01 eV of Gaussian smearing. A learned potential proposed each route, and r²SCAN and HSE06 each relaxed its ends and its elastic band, unless a member's note says otherwise. The other hybrids are single points on HSE06's path, and the other functionals on r²SCAN's. Each member has its own lowest route, so the partner atoms can differ, as well as what the series changes. A route has a start and an end. Each is this route's own local minimum, with the reactants or the products side by side, and their lowest form can lie well under it. Against 10 measured activation energies of H₂'s reaction with dangling bonds and of the H's loss, with zero-point terms, HSE06 was 0.35 eV off on average (16% of their size). That missed our marks, but beat predicting no change between like cases. The others' mean misses were: HISS 0.36 eV (17%), r²SCAN 0.39 eV (18%). At the Si and Ge of a channel, its barriers counted from H₂ in the gas were on average 0.33 eV too low (21%), and its energies to free an H atom 0.48 eV too high (18%). Some of the measured barriers count from H₂ dissolved in the oxide, which could move that first error by 0.1 eV (6%) either way. Those are all in Si, SiGe, SiC or SiO₂, and no other material's, passivant's or step's energy was checked."}, {"for": ["+1"], "about": "Plane-wave PAW DFT, with waves that fade out about a cutoff of 510 eV and end at 561, the one k-point (¼, ¼, ¼) and 0.01 eV of Gaussian smearing. A learned potential proposed each route, and r²SCAN and HSE06 each relaxed its ends and its elastic band, unless a member's note says otherwise. The other hybrids are single points on HSE06's path, and the other functionals on r²SCAN's. Each member has its own lowest route, so the partner atoms can differ, as well as what the series changes. A route has a start and an end. Each is this route's own local minimum, with the reactants or the products side by side, and their lowest form can lie well under it. Against 10 measured activation energies of H₂'s reaction with dangling bonds and of the H's loss, with zero-point terms, HSE06 was 0.35 eV off on average (16% of their size). That missed our marks, but beat predicting no change between like cases. The others' mean misses were: HISS 0.36 eV (17%), r²SCAN 0.39 eV (18%). At the Si and Ge of a channel, its barriers counted from H₂ in the gas were on average 0.33 eV too low (21%), and its energies to free an H atom 0.48 eV too high (18%). Some of the measured barriers count from H₂ dissolved in the oxide, which could move that first error by 0.1 eV (6%) either way. Those are all in Si, SiGe, SiC or SiO₂, and no other material's, passivant's or step's energy was checked. For HfO₂ on Ge(001), the HSE06 barrier for holes from Ge into amorphous HfO₂, as a mean over its interfaces, is 0.86 eV (32%) under the median of 6 laboratories' measurements, which span 0.6 eV. For HfO₂ on Ge(001), the HSE06 barrier for electrons from Ge into amorphous HfO₂, as a mean over its interfaces, is 1.05 eV (53%) over the median of 3 laboratories' measurements. "}], "members": [{"member": "no added charge", "note": "It breaks Ge2–Ge11 and Ge3–H216. It forms Ge2–H216 and Ge11–H216. In HSE06 the path passes a well of at least 0.65 eV, so it is more than one step, and only one of its tops was climbed.", "HSE06": 1.22, "HISS": 1.42, "r²SCAN": 1.16, "RPBE": 0.92}, {"member": "+1", "note": "It breaks Ge2–Ge11 and Ge3–H216. It forms Ge2–H216 and Ge11–H216. In r²SCAN the path passes a well of at least 0.37 eV, so it is more than one step, and only one of its tops was climbed. The hybrids' values are single points on r²SCAN's path. In HSE06, HISS and r²SCAN throughout the step a carrier stays in the stack's own bands, or on atoms further from the site, so the reacting atoms have another charge than the cell's, and the energies have no correction.", "HSE06": 1.2, "HISS": 1.4, "r²SCAN": 1.14}], "agreement": {"margin": 0.05, "all methods": {"on_each_member's_sign": {"agree": 2, "disagree": 0}, "on_each_pair's_order": {"agree": 0, "disagree": 0, "too_close_to_tell": 1}}, "HISS against HSE06": {"on_each_member's_sign": {"agree": 2, "disagree": 0}, "on_each_pair's_order": {"agree": 0, "disagree": 0, "too_close_to_tell": 1}, "mean_difference": 0.2, "mean_absolute_difference_as_percent_of_the_mean_size": 16.5, "mean_absolute_difference_in_changes_between_members_as_percent_of_their_mean_size": null}, "r²SCAN against HSE06": {"on_each_member's_sign": {"agree": 2, "disagree": 0}, "on_each_pair's_order": {"agree": 0, "disagree": 0, "too_close_to_tell": 1}, "mean_difference": -0.06, "mean_absolute_difference_as_percent_of_the_mean_size": 5.0, "mean_absolute_difference_in_changes_between_members_as_percent_of_their_mean_size": null}}}]}